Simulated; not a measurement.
{"formula": "ZnInGaTe4", "space_group": "I-4", "property": "Seebeck coefficient against doping and temperature", "of": {"carriers": "electrons"}, "method": {"name": "Boltzmann equation at a constant relaxation time, on HSE06's bands with spin–orbit coupling, as our own script fitted them to its levels and r²SCAN's", "program": "The DFT code and BoltzTraP2 26.3.1", "known_error": "In our only tests with gaps over 1 eV in r²SCAN, on three oxides and TiCoSb, whose gaps reach 2.2 eV, it fell short of all 14 measured coefficients, typically by a third."}, "notes": ["BoltzTraP2 interpolated the bands from 286 k-points that symmetry leaves distinct, and misses further points near the edges by about 1 meV.", "Each mass is that of one parabolic band with as many electrons and the same conductivity or Seebeck coefficient.", "The values without an axis are for grains of all orientations side by side.", "While one sign of carrier conducts, the coefficient depends on how the relaxation time changes with energy, and not on its length. The second set of values has scattering in proportion to the density of states, which in doped crystals missed measurements by more, nearly always falling short, and sometimes had the wrong sign.", "Doping only moves the Fermi level in the static crystal's bands, which is crude at 10²¹ per cm³. Phonon drag and polarons are left out, and whether the crystal can be so doped or so heated isn't calculated.", "The remaining notes are on the crystal's structure and ground state.", "The gap in r²SCAN+rVV10 is typically 20 to 30% too narrow, by our tests.", "With spin–orbit coupling a gap in r²SCAN+rVV10 is usually too narrow, so it needn't be nearer the real one than the gap without."], "values": {"net_doping_per_cm3": [1e+18, 1e+19, 1e+20, 1e+21], "seebeck_coefficient_microvolt_per_K": {"300 K": [-440, -249, -96, -37], "600 K": [-547, -351, -174, -71], "900 K": [-618, -421, -235, -101]}, "seebeck_coefficient_with_scattering_by_density_of_states_microvolt_per_K": {"300 K": [-352, -178, -49, -2], "600 K": [-465, -271, -101, -8], "900 K": [-528, -331, -147, -21]}, "seebeck_coefficient_by_axis_microvolt_per_K": {"a": {"300 K": [-441, -250, -98, -39], "600 K": [-551, -355, -179, -74], "900 K": [-624, -427, -242, -105]}, "c": {"300 K": [-436, -244, -88, -27], "600 K": [-534, -338, -159, -56], "900 K": [-598, -401, -214, -82]}}, "conductivity_over_relaxation_time_1e18_per_ohm_m_s": {"300 K": [0.1, 0.98, 8.8, 58], "600 K": [0.087, 0.86, 8.0, 55], "900 K": [0.075, 0.74, 7.0, 51]}, "conductivity_over_relaxation_time_by_axis_1e18_per_ohm_m_s": {"a": {"300 K": [0.11, 1.1, 9.9, 71], "600 K": [0.098, 0.97, 9.1, 68], "900 K": [0.086, 0.86, 8.2, 63]}, "c": {"300 K": [0.08, 0.78, 6.6, 32], "600 K": [0.065, 0.64, 5.7, 30], "900 K": [0.052, 0.51, 4.7, 28]}}, "undoped_seebeck_coefficient_microvolt_per_K": {"900 K": -312}, "undoped_seebeck_coefficient_with_scattering_by_density_of_states_microvolt_per_K": {"900 K": -244}, "undoped_seebeck_coefficient_by_axis_microvolt_per_K": {"a": {"900 K": -386}, "c": {"900 K": -109}}, "undoped_conductivity_over_relaxation_time_1e18_per_ohm_m_s": {"900 K": 0.00034}, "undoped_conductivity_over_relaxation_time_by_axis_1e18_per_ohm_m_s": {"a": {"900 K": 0.00038}, "c": {"900 K": 0.00028}}, "undoped_carriers_of_each_sign_per_cm3": {"900 K": 3000000000000000.0}, "fermi_level_above_the_conduction_band_bottom_eV": {"300 K": [-0.06, 0.01, 0.11, 0.35], "600 K": [-0.19, -0.06, 0.08, 0.34], "900 K": [-0.35, -0.17, 0.03, 0.31]}, "conductivity_mass_in_electron_masses": {"300 K": [0.28, 0.29, 0.32, 0.49], "600 K": [0.32, 0.33, 0.35, 0.51], "900 K": [0.38, 0.38, 0.4, 0.55]}, "seebeck_mass_in_electron_masses": {"300 K": [0.66, 0.67, 0.74, 1.2], "600 K": [0.76, 0.76, 0.82, 1.2], "900 K": [0.88, 0.88, 0.93, 1.2]}, "highest_power_factor_over_relaxation_time_1e10_W_per_m_K2_s": {"300 K": 8.3, "600 K": 29, "900 K": 54}, "doping_at_that_power_factor_per_cm3": {"300 K": 6e+19, "600 K": 6e+20, "900 K": 7e+20}, "seebeck_coefficient_at_that_power_factor_microvolt_per_K": {"300 K": -124, "600 K": -86, "900 K": -121}, "with_a_coefficient_of_at_least_100_microvolt_per_K": {"highest_power_factor_over_relaxation_time_1e10_W_per_m_K2_s": {"600 K": 28}, "doping_at_that_power_factor_per_cm3": {"600 K": 4e+20}, "seebeck_coefficient_at_that_power_factor_microvolt_per_K": {"600 K": -101}}, "gap_of_these_bands_eV": 1.58}, "structure": {"cell": {"a": 6.135, "c": 11.895}, "sites": [["Zn", "2a", 0, 0, 0], ["In", "2b", 0, 0, 0.5], ["Ga", "2c", 0, 0.5, 0.25], ["Te", "8g", 0.227, 0.2507, 0.8619]], "relaxed_in": "r²SCAN+rVV10", "starting_structure": "a calculated one from the Open Quantum Materials Database"}, "ground_state": {"method": "r²SCAN+rVV10", "program": "dft", "energy_above_hull_meV_per_atom": 4, "magnetic_order": "none"}, "notes_on_the_results": {"notes": ["The bands are r²SCAN's, corrected by a fit to HSE06's own levels at 44 k-points. Near the edges the fit misses a point that is left out of it by about 2 meV, on average.", "The bands have a gap of 1.58 eV, against a gap of 1.23 eV in r²SCAN with spin–orbit coupling.", "Within 0.3 eV of their bottom, the conduction bands have minima at Γ (one valley), at the zone-boundary point k = (0, 0, 1) (one valley, 0.01 eV higher), at the zone-boundary point k = (0.5, 0.5, 0) (2 valleys, 0.02 eV higher) and at the zone-boundary point k = (0, 0, 1) (one valley, 0.23 eV higher). Here k is in the reciprocal axes of the conventional cell. Valleys with a barrier of under 15 meV between them count as one.", "The undoped values hang on the gap, and the coefficient above all on the assumption that electrons and holes have the same relaxation time. At 900 K they hold only for a perfect crystal, since a real one's defects can outnumber so few carriers. At 300 and 600 K the gap is too wide for the sums to give them.", "The highest power factor is sought among the dopings of 10¹⁷ to 10²¹ per cm³ that give the coefficient the carriers' own sign, and leave the Fermi level within 0.5 eV of the gap. At 600 K its coefficient is under 100 μV/K in size, so the carriers' own conduction of heat would leave a poor thermoelectric."]}, "run_times": {"this_property": ["r²SCAN single point, 2 runs (7 atoms): 9 s (4×4×4 k-mesh) and 18 s (200 k-points) on 4 vCPUs (AMD EPYC).", "r²SCAN single point with band energies, 2 runs (7 atoms, 4×4×4 k-mesh): 14 s (bands at 27 k-points) and 24 s (bands at 62 k-points) on 4 vCPUs (AMD EPYC).", "r²SCAN+SOC single point with band energies, 5 runs (7 atoms, 4×4×4 k-mesh): from 14 s (bands at 25 k-points) to 67 s (bands at 121 k-points) on 16 vCPUs (Intel Xeon), summing to 2.8 min.", "r²SCAN+SOC single point with band energies, 2 runs (7 atoms, 4×4×4 k-mesh): 31 s (bands at 5 k-points) and 38 s (bands at 6 k-points) on 4 vCPUs (Intel Xeon).", "Gaussian-process model of a hybrid's correction to the bands, 3 runs: 1 to 2 s each on 4 vCPUs (AMD EPYC), summing to 4 s.", "HSE06+SOC single point with band energies, 2 runs (7 atoms, 16 k-points, light settings): 3.6 min (bands at 17 k-points) and 4.5 min (bands at 22 k-points) on 16 vCPUs (Intel Xeon).", "BoltzTraP2, band interpolation and Boltzmann transport (7 atoms, 14 bands, 286 irreducible k-points): 13 s on 4 vCPUs (AMD EPYC).", "BoltzTraP2, band interpolation and search for valleys (7 atoms, 14 bands, 286 irreducible k-points): 11 s on 4 vCPUs (AMD EPYC).", "Together these used 3.1 vCPU-hours."]}}